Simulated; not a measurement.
{"formula": "TaNb3Mo", "space_group": "P-1", "property": "optical response and colour of a metal", "method": {"name": "r²SCAN", "program": "dft", "known_error": "In our tests on 21 metals, its reflectance near 633 nm missed the measured one by 4 percentage points in the median, but by 19 to 28 in copper, TiN and AuAl₂, and in an earlier test by 38 in VN."}, "notes": ["The spectrum is that of independent particles, without local fields or spin–orbit coupling. The free electrons' damping isn't calculated, but taken as 0.1 eV. The transitions between bands are smeared by 0.1 eV, and their lifetimes, which would smooth peaks and dips, are left out.", "A reflectance is a flat surface's at normal incidence, and the colour is that of its mirror reflection in daylight. They and ε are means over polarisations. The film is free-standing and has that mean ε, and the sunlight is AM1.5G. The sphere is far smaller than the wavelength, and a value for a range is a mean over photon energy.", "The lowest plasmon is taken as the first energy at which ε₁ rises through zero with an ε₂ under 2, or under 5 if that zero is sharp. The strongest peak of energy loss can lie far higher. Over 8 eV ε₁ often grazes zero, so the plasmon can be many eV wide, and another zero could have counted. Its energy hasn't been tested against measurement."], "structure": {"cell": {"a": 5.445, "b": 5.435, "c": 6.479, "alpha": 72.8, "beta": 72.79, "gamma": 84.63}, "sites": [["Ta", "2i", 0.1969, 0.6134, 0.2969], ["Nb", "2i", 0.2018, 0.6095, 0.798], ["Nb", "2i", 0.3858, 0.1983, 0.6038], ["Nb", "2i", 0.3872, 0.1951, 0.1045], ["Mo", "1a", 0, 0, 0], ["Mo", "1b", 0, 0, 0.5]], "relaxed_in": "r²SCAN", "starting_structure": "a calculated one from the Alexandria database"}, "values": {"unscreened_plasma_energy_of_free_electrons_eV": 6.5, "least_unscreened_plasma_energy_over_polarisations_eV": 5.82, "polarisation_of_plasmon_and_onset": "in the direction in which the crystal conducts best", "lowest_plasmon_eV": 10.56, "interband_onset_eV": null, "reflectance_percent": {"450 nm": 56, "550 nm": 55, "633 nm": 58, "650 nm": 58}, "permittivity_at_633_nm": {"ε1": -2.6, "ε2": 23}, "interband_ε2": {"0.5 eV": 87, "0.75 eV": 48, "1 eV": 27, "1.25 eV": 20, "1.5 eV": 19, "2 eV": 22, "3 eV": 21, "5 eV": 21}, "plasmonic_quality_−ε1/ε2_at_633_nm": 0.12, "colour_CIELAB": {"L*": 79, "a*": 2, "b*": 0, "C*": 2}, "sunlight_absorbed_by_an_opaque_piece_percent": 33, "daylight_through_a_10_nm_film_percent": 20, "width_of_hyperbolic_range_eV": 0.0, "absorption_of_a_small_sphere_in_water_um2_per_um3": {"400 to 700 nm": 12, "700 to 1350 nm": 4.5}, "mean_interband_ε2_from_800_to_2500_nm": 35}, "ground_state": {"method": "r²SCAN", "program": "dft", "energy_above_hull_meV_per_atom": 16, "magnetic_order": "none"}, "notes_on_the_results": {"notes": ["The free electrons' plasma energy is 6.50 eV (7.5 along c, 6.1 at 46° from a and 5.8 at 46° from b). The plasmon is given for light polarised in the direction in which the crystal conducts best. That polarisation's ε₁ first rises through zero at 2.27 eV, but with an ε₂ of 20 that is too damped to count as a plasmon. The lowest zero that is sharp, or has little loss, is the plasmon at 10.56 eV.", "Up to 8 eV, the mean ε₂ of the transitions between bands has a local peak of 22 at 4.9 eV. For light polarised in the direction in which the crystal conducts best, the ε₂ of the transitions between bands is already over 1 at 0.3 eV, the lowest energy that is looked at, so no onset is given. A clear window, in which it stays under 1 just above the plasmon, is looked for only where the plasmon lies under 5 eV.", "The absorption of a small sphere of it in water has no strong, clear peak between 0.5 and 5 eV, but rises to 25 μm² per μm³ by 5 eV. The sphere's plasmon needs ε₁ near −3.5 and a small ε₂.", "From 3.92 eV to 4.64 eV, ε₁ is negative for one polarisation and positive for another, and that is the widest of several such stretches. But to count as hyperbolic it has to be larger in size than ε₂ in both, and no such range is 0.05 eV wide. Within that stretch it comes nearest at 4.36 eV, where ε is −1.0 + 17i along c and 1.6 + 18i nearly perpendicular to the ac plane."]}, "run_times": {"this_property": ["r²SCAN single point with independent-particle optics (10 atoms, 336 k-points, 168-point k-mesh for the optics, 172 bands, k·p interpolation between the k-points): 67 s on 16 vCPUs (AMD EPYC)."]}}